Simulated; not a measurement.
{"formula": "AgIn2Se4", "space_group": "P-42m", "property": "optical response and colour of a metal", "method": {"name": "r²SCAN+rVV10", "program": "dft", "known_error": "In our tests on 21 metals, its reflectance near 633 nm missed the measured one by 4 percentage points in the median, but by 19 to 28 in copper, TiN and AuAl₂, and in an earlier test by 38 in VN."}, "notes": ["The spectrum is that of independent particles, without local fields or spin–orbit coupling. The free electrons' damping isn't calculated, but taken as 0.1 eV. The transitions between bands are smeared by 0.1 eV, and their lifetimes, which would smooth peaks and dips, are left out.", "A reflectance is a flat surface's at normal incidence, and the colour is that of its mirror reflection in daylight. They and ε are means over polarisations. The film is free-standing and has that mean ε, and the sunlight is AM1.5G. The sphere is far smaller than the wavelength, and a value for a range is a mean over photon energy. The dip is the lowest clear local minimum from 390 to 750 nm, and its place is only rough.", "The lowest plasmon is taken as the first energy at which ε₁ rises through zero with an ε₂ under 2, or under 5 if that zero is sharp. The strongest peak of energy loss can lie far higher. Over 8 eV ε₁ often grazes zero, so the plasmon can be many eV wide, and another zero could have counted. Its energy hasn't been tested against measurement."], "values": {"unscreened_plasma_energy_of_free_electrons_eV": 2.39, "least_unscreened_plasma_energy_over_polarisations_eV": 1.28, "polarisation_of_plasmon_and_onset": "across c", "lowest_plasmon_eV": 14.39, "interband_onset_eV": null, "reflectance_percent": {"450 nm": 22, "550 nm": 17, "633 nm": 13, "650 nm": 13}, "permittivity_at_633_nm": {"ε1": 4.7, "ε2": 1.1}, "dip_in_reflectance": {"wavelength_nm": 690, "reflectance_percent": 11}, "interband_ε2": {"0.5 eV": 6.4, "0.75 eV": 3.4, "1 eV": 2.8, "1.25 eV": 2.4, "1.5 eV": 2.0, "2 eV": 1.1, "3 eV": 2.6, "5 eV": 7.5}, "colour_CIELAB": {"L*": 48, "a*": -1, "b*": -10, "C*": 10}, "sunlight_absorbed_by_an_opaque_piece_percent": 74, "daylight_through_a_10_nm_film_percent": 83, "width_of_hyperbolic_range_eV": 0.34, "absorption_of_a_small_sphere_in_water_um2_per_um3": {"400 to 700 nm": 3.9, "700 to 1350 nm": 14}, "mean_interband_ε2_from_800_to_2500_nm": 3.1}, "structure": {"cell": {"a": 5.59, "c": 6.255}, "sites": [["Ag", "1a", 0, 0, 0], ["In", "2f", 0.5, 0, 0.5], ["Se", "4n", 0.2735, 0.2735, 0.2341]], "relaxed_in": "r²SCAN+rVV10", "starting_structure": "a calculated one from the Alexandria database"}, "ground_state": {"method": "r²SCAN+rVV10", "program": "dft", "energy_above_hull_meV_per_atom": 88, "magnetic_order": "none"}, "notes_on_the_results": {"notes": ["The free electrons' plasma energy is 2.39 eV (2.8 across c and 1.3 along c). The plasmon is given for light polarised across c, where the crystal conducts best. That polarisation's ε₁ first rises through zero at 1.36 eV, but with an ε₂ of 2.2 that is too damped to count as a plasmon. With such a loss a zero counts only if its width is under a fifth of its energy, and this one's width is 0.41 eV. The lowest zero that is sharp, or has little loss, is the plasmon at 14.39 eV.", "Up to 8 eV, the mean ε₂ of the transitions between bands has a local peak of 10 at 5.3 eV. For light polarised across c, the ε₂ of the transitions between bands is already over 1 at 0.3 eV, the lowest energy that is looked at, so no onset is given. But it falls under 1 higher up. Counting only energies below 5 eV, it stays there longest from 1.80 eV, and that stretch ends at 2.66 eV. A clear window, in which it stays under 1 just above the plasmon, is looked for only where the plasmon lies under 5 eV.", "At 633 nm, by axis, ε is 3.2 + 0.81i across c and 7.7 + 1.8i along c. Depending on the polarisation, it reflects 9% across c and 23% along c, a contrast of 14 points.", "Between 0.5 and 5 eV, a small sphere of it in water absorbs with its most prominent peak at 1.16 eV, where its cross-section for each volume is 22 μm² per μm³ and ε is −2.2 + 3.3i for the polarisation that absorbs most. The sphere's plasmon needs ε₁ near −3.5 and a small ε₂.", "From 0.61 eV to 0.95 eV the crystal is hyperbolic: ε₁ is negative for one polarisation and positive for another, and in both larger in size than ε₂. The loss matters least at 0.65 eV, where ε is −16 + 8.7i across c and 2.6 + 1.4i along c. Its lower end is set by the positive ε₁, and just beyond it ε is 1.7 + 1.9i along c. Its upper end is set by the negative ε₁, and just beyond it ε is −5.1 + 5.1i across c."]}, "run_times": {"this_property": ["r²SCAN+rVV10 single point with independent-particle optics (7 atoms, 320 k-points, 80-point k-mesh for the optics, 109 bands, k·p interpolation between the k-points): 72 s on 4 vCPUs (Intel Xeon)."]}}